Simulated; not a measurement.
{"formula": "Na4AgPd3O8", "space_group": "C2/m", "property": "refractive index and optical absorption", "method": {"name": "r²SCAN by independent particles, moved to HSE06's gap, without excitons, local fields, phonons or spin–orbit coupling", "program": "dft", "known_error": "We have no test on magnets, and in our tests on 54 other crystals with direct gaps over 1.2 eV, it missed the refractive index measured below the gap by 3% on average."}, "notes": ["The onsets share the error of HSE06's gap. We have no test on such magnets, and in our tests on 44 magnetic insulators of 3d metals HSE06 missed the measured gap by 0.7 eV on average.", "The remaining notes are on the crystal's structure and ground state.", "r²SCAN can choose the wrong magnetic order, or give one to a crystal that really has none."], "caution": "Some of these results are doubtful; see the notes after them.", "values": {"refractive_index_at_long_wavelengths": 2.53, "electronic_permittivity": 6.48, "refractive_index_at_589_nm": 3.29, "refractive_index_at_589_nm_by_polarisation": {"at 22° from a": 2.33, "at 55° from c": 3.16, "at 32° from b": 4.17}, "birefringence_at_long_wavelengths": 0.57, "birefringence_at_589_nm": 1.835, "abbe_number": null, "onset_of_direct_absorption_at_1_per_μm_eV": 2.04, "onset_above_band_gap_eV": 0.02, "onset_of_direct_absorption_at_10_per_μm_eV": 2.05, "direct_absorption_at_589_nm_per_μm": 19, "efficiency_of_an_ideal_solar_cell_0.5_μm_thick_by_direct_absorption_percent": 20.7}, "structure": {"cell": {"a": 11.608, "b": 6.087, "c": 6.059, "beta": 116.93}, "sites": [["Na", "2a", 0, 0, 0], ["Na", "2b", 0, 0.5, 0], ["Na", "4f", 0.25, 0.25, 0.5], ["Ag", "2c", 0, 0, 0.5], ["Pd", "2d", 0, 0.5, 0.5], ["Pd", "4e", 0.25, 0.25, 0], ["O", "4i", 0.2162, 0, 0.1839], ["O", "4i", 0.272, 0, 0.8017], ["O", "8j", 0.0576, 0.263, 0.7634]], "relaxed_in": "r²SCAN", "starting_structure": "a calculated one from the Alexandria database"}, "ground_state": {"method": "r²SCAN", "program": "dft", "energy_above_hull_meV_per_atom": 39, "magnetic_order": "antiferromagnetic"}, "notes_on_the_results": {"notes": ["Every transition is moved up by 1.28 eV, which makes the least direct gap 2.04 eV, as in HSE06. That is also its band gap, to within 0.02 eV. The calculated cell, of 32 atoms, is nearly 4 copies of a smaller one, whose bands it folds together, so the least direct gap here may be an indirect gap of that smaller cell.", "The transition across r²SCAN's least direct gap is weak: its Kane energy 2|p|²/m is 0.16 eV, as a mean over polarisations. The first transition at that point whose mean Kane energy is 1 eV or more lies 2.69 eV higher. But absorption is strong just above that gap, so the transition across the least direct gap doesn't describe the edge.", "The polarisations' onsets lie close together: their spread, from where one reaches 1 per μm to where all do, is 0.07 eV.", "Up to 9 eV, the mean ε₂, smoothed by 0.1 eV, has peaks of 4.6 at 2.1 eV, 8.2 at 3.9 eV and 8.1 at 5.4 eV.", "Light of 589 nm lies above the direct gap, so the index there is the real part of a complex one, which we haven't tested and which can change fast with the wavelength. The mean index doesn't rise from 656 nm to 486, where it is 2.97 and 2.71, so it has no Abbe number.", "The mean indices, the absorption, its onsets and the efficiency are from n and k averaged over the three principal polarisations, whose permittivities are the eigenvalues of the complex tensor. The electronic permittivity is the mean of those eigenvalues in the static limit, and so needn't be the mean index squared. At 589 nm the three polarisations have indices of 2.33, 3.29 and 4.24, and coefficients 4πk/λ of 1.6, 3.8 and 50 per μm. The principal polarisations aren't all linear here, so their indices differ from those of linear ones, which give the birefringence. Where the polarisations differ much, a real film or powder can be far from their mean, depending on its grains' size and orientation.", "Sunlight (AM1.5G) offers 14.1 mA/cm² above the band gap of 2.02 eV, of which a film 500 nm thick on a mirror, with no reflection at its front, absorbs 13.1. With only the radiative loss of a perfect absorber with that gap, a film's efficiency would be 20.7%. That is as uncertain as the absorption near the edge.", "The shift exceeds the gap that it corrects, so the strength of the absorption near the edge is uncertain. Where that absorption is strong, the index is uncertain too, even at long wavelengths. In a magnet one shift for all transitions is crude, and those within an ion's own shell, which colour many such crystals, are missing.", "The remaining notes are on the crystal's structure and ground state.", "Without a U, the gap in r²SCAN of a compound with moments on an open d shell can be several times too narrow."]}, "run_times": {"this_property": ["HSE06 single point with band energies (32 atoms, 24 k-points, bands at 6 k-points, spin-polarised): 4.5 min on 16 vCPUs (Intel Xeon).", "r²SCAN single point with independent-particle optics (32 atoms, 108 k-points, 274 bands, k·p interpolation between the k-points, spin-polarised): 3.1 min on 16 vCPUs (Intel Xeon).", "r²SCAN single point with independent-particle optics (32 atoms, 108 k-points, 1 k-point for the optics, 70 empty bands, spin-polarised): 89 s on 16 vCPUs (Intel Xeon).", "Together these used 2.4 vCPU-hours."]}}